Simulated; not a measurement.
{"material": "amorphous Si₃₂Al₂₈B₂₀Zn₂₀ oxide", "nominal_atomic_percent": {"Al": 10.94, "B": 7.81, "O": 60.94, "Si": 12.5, "Zn": 7.81}, "how_its_cells_were_made": "The learned potential PET-MAD-S 1.6 cooled 6 melts of about 100 atoms (starting temperature 4000 to 4400 K) at 110 to 120 K/ps, with its pressure corrected to DFT's, to 45% of their starting temperature, and then to 300 K in a few ps. VASP, in r²SCAN+rVV10 without spin, then relaxed each glass's atoms and volume at 0 K. Springs kept the hot anions from pairing. So fast a quench leaves more disorder than a real glass has, and the composition may really crystallise or unmix.", "caution": "Some of these results are doubtful; see the notes after them.", "cell": "Number 1 of 6. One cell's values scatter about the glass's.", "atoms_in_the_cell": {"Al": 11, "B": 7, "O": 61, "Si": 13, "Zn": 8}, "structure": {"method": "A learned potential's quench, last relaxed in r²SCAN+rVV10 by our DFT code.", "cubic_cell_side_angstrom": 10.816, "positions_angstrom": {"Al": [[8.7, 1.62, 0.66], [5.86, 1.1, 9.45], [2.91, 0.4, 8.46], [9.58, 8.34, 4.13], [1.97, 0.6, 5.63], [6.94, 6.41, 4.4], [10.78, 3.0, 1.36], [8.39, 6.16, 9.25], [1.03, 6.03, 5.14], [4.27, 8.04, 2.92], [2.73, 8.17, 6.89]], "B": [[4.22, 3.23, 10.33], [0.66, 7.93, 2.79], [2.24, 9.46, 4.42], [6.35, 9.51, 10.77], [7.57, 6.59, 1.3], [6.82, 6.43, 7.5], [6.14, 4.31, 3.83]], "O": [[7.09, 8.92, 0.97], [1.37, 7.64, 7.99], [3.1, 9.4, 8.41], [4.13, 1.27, 2.64], [9.0, 4.52, 9.25], [10.06, 2.18, 8.56], [4.52, 4.18, 6.69], [2.74, 8.45, 3.71], [2.12, 9.47, 5.81], [9.81, 9.38, 5.63], [7.06, 1.77, 5.24], [2.86, 8.74, 0.05], [5.76, 3.2, 3.11], [6.19, 0.92, 7.75], [2.37, 6.21, 10.5], [7.97, 6.51, 0.11], [4.59, 3.08, 0.8], [1.06, 4.54, 4.25], [4.17, 0.25, 9.76], [0.81, 4.2, 0.49], [7.72, 2.97, 7.54], [10.77, 5.95, 6.52], [3.1, 3.66, 2.91], [8.21, 9.26, 3.37], [3.07, 3.78, 9.89], [6.33, 6.36, 6.25], [10.07, 6.92, 9.02], [0.81, 2.31, 2.75], [7.86, 2.18, 10.03], [4.6, 9.53, 2.05], [2.24, 2.29, 4.99], [4.78, 10.35, 4.57], [1.1, 4.96, 8.7], [6.58, 0.22, 2.7], [7.44, 4.45, 4.22], [8.47, 7.18, 4.85], [9.51, 0.87, 4.37], [1.81, 10.7, 3.95], [5.12, 2.73, 9.4], [5.36, 5.39, 4.06], [8.66, 0.54, 6.88], [7.26, 6.54, 2.51], [2.57, 6.61, 5.87], [1.23, 7.43, 1.68], [7.78, 7.35, 7.94], [6.61, 0.0, 10.57], [3.21, 0.96, 6.88], [0.29, 7.19, 3.95], [1.62, 1.15, 9.26], [10.29, 10.39, 9.36], [4.46, 8.36, 6.51], [8.87, 0.11, 1.47], [6.62, 5.56, 8.55], [10.48, 1.67, 0.18], [10.72, 9.09, 2.82], [6.82, 9.52, 5.9], [5.57, 7.91, 4.16], [9.05, 2.85, 1.92], [5.41, 8.78, 10.07], [3.86, 6.89, 1.73], [0.44, 0.7, 6.43]], "Si": [[8.71, 3.02, 8.88], [7.72, 9.98, 2.04], [1.77, 3.22, 3.75], [7.34, 1.51, 6.81], [2.61, 7.3, 0.83], [1.78, 4.75, 10.16], [0.41, 6.27, 8.01], [9.88, 0.2, 5.86], [0.04, 1.08, 9.46], [4.36, 2.84, 2.37], [4.95, 10.76, 2.98], [3.92, 9.39, 9.85], [5.38, 9.01, 5.39]], "Zn": [[5.84, 3.94, 7.98], [8.31, 2.74, 3.8], [0.08, 8.74, 8.99], [3.52, 2.75, 6.39], [0.08, 0.28, 3.02], [4.35, 5.84, 5.74], [7.5, 10.78, 4.57], [8.28, 8.34, 6.44]]}}, "density": {"method": "The volume that VASP's r²SCAN+rVV10 gave after the learned potential's quench.", "known_error": "It was 4% from the measured density (root mean square) in 45 oxide glasses and dense films.", "g_per_cm3": 2.94}, "thermal_conductivity": {"method": "Calculated by the harmonic theory of Allen and Feldman, in r²SCAN+rVV10 without spin, by our plane-wave PAW DFT code. That relaxed the cell's atoms again at its volume, to 0.003 eV/Å, and found its force constants by perturbation theory, at 500 eV and Γ. They were interpolated to 4×4×4 wavevectors, with the long-ranged forces of the Born charges. A mode's diffusivity sums its couplings to the others by the heat flux, and we gave that sum's delta function a Gaussian's standard deviation of 1.5 meV, which is four spacings of the lower half of the modes. The modes have Bose–Einstein statistics, and the structure is frozen at every temperature. Anharmonicity, the long free paths of sound waves, any electrons' heat and a film's interfaces are left out.", "known_error": "It usually reads low, and it failed its check on films. For about 55 bulk oxide glasses at room temperature, it gave a median 0.8 of the measured value, and 0.65 to 1.1 for eight in ten. About a quarter of those were measured as diffusivities, which we multiplied by our own heat capacities. For 19 oxide and nitride films the median was 0.8 too, but that range was 0.5 to 1.6, and it predicted the changes between one laboratory's films no better than assuming none. In–Zn and In–Ga–Zn oxides read 0.45 to 0.75, and no oxide of Hf or Zr could be checked. Other temperatures are nearly unchecked, and the cold values can be much lower still, as Si₃N₄'s was at 100 K.", "at_300_k_w_per_m_k": 0.797, "along_x_y_and_z_at_300_k_w_per_m_k": [0.764, 0.792, 0.834], "by_temperature_w_per_m_k": {"100 K": 0.401, "150 K": 0.555, "200 K": 0.663, "250 K": 0.74, "300 K": 0.797, "400 K": 0.872, "500 K": 0.916, "600 K": 0.945}}, "dielectric_response": {"method": "Perturbation theory in r²SCAN+rVV10 by our DFT code, on a shifted 2×2×2 mesh, with the ions' part from the harmonic modes at Γ. One soft mode can dominate that part in a cell.", "known_error": "These weren't themselves checked against measurements. In 356 oxide cells both constants were a median 2% above those of a method in VASP, whose static constant erred by about 25% against measured oxides. That one was 1.6 to 1.8 times too high for five of nine films with much La or Zr, and only 0.4 to 0.6 of the four highest measured constants, those of Nb₂O₅, SrTa₂O₆, LaLuO₃ and a bismuth borate.", "electronic_dielectric_constant": 2.54, "static_dielectric_constant": 6.22, "mean_born_charges_e": {"Al": 2.79, "B": 2.1, "O": -1.68, "Si": 3.15, "Zn": 1.99}}, "notes_on_the_results": {"caution": ["In this cell, as last relaxed in r²SCAN+rVV10 by our DFT code, boron has only two neighbours within 2 Å at 1 of 7 sites. The learned potential's fast quench often leaves such atoms, which a real glass needn't have. In r²SCAN+rVV10, cells with them typically have a harmonic mode at 1,800 to 2,100 cm⁻¹, which cells without them lack."]}, "run_times": ["r²SCAN+rVV10 relaxation, perturbation theory with a field and Allen–Feldman sums in our DFT code (100 atoms): 412 s on 16 vCPUs (AMD EPYC)."]}